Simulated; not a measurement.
{"formula": "SrCeZn4", "space_group": "Imm2", "property": "relaxed structure and formation energy", "method": {"name": "r²SCAN", "program": "dft", "known_error": "On alloys and other crystals with few anions or none in our tests, it missed measured formation enthalpies by 0.05 eV per atom and volumes by 1.5% on average. Its competing phases and elements may have used any of our builds. Put on one zero, their energies agreed within 0.13 meV per atom in nine of ten, but about one magnetic run in fifty ended in another state."}, "notes": ["A learned potential took the relaxation's first steps, and DFT finished it. No distortion of lower symmetry was looked for, except any that an order of spins or orbitals brings, so the crystal may be unstable against one.", "The hull is built from a list of measured and predicted phases of these elements, in the same method. Most of those were relaxed by a learned potential and then loosely by DFT, which in a few left the potential's cell as it was.", "The states at the Fermi level are averaged over about 0.1 eV.", "A label such as Zn1 counts that element's sites, in the structure's order.", "The formation energy is relative to fcc Sr (ferromagnetic in r²SCAN, unlike the real metal; the moments lower that metal by about 8 meV per Sr atom), fcc Ce and hcp Zn.", "Our list of phases has no other structure of this formula, so none was compared.", "r²SCAN leaves the 4f electron of trivalent Ce at the Fermi level, which can make an insulator a metal. A partly filled 4f shell has several states in r²SCAN, and a calculation can end in one that is up to 0.1 eV per atom above the lowest.", "r²SCAN can give a metal moments that are too large, or that the real one lacks, and can choose the wrong order.", "The moment on Ce is the spin alone, without the orbital moment, which opposes the spin and is usually larger."], "caution": "Some of these results are doubtful; see the notes after them.", "values": {"formation_energy_eV_per_atom": -0.286, "energy_above_hull_meV_per_atom": 12, "cohesive_energy_eV_per_atom": 2.23, "band_gap_eV": 0.0, "states_at_fermi_level_per_eV_per_atom": 0.79, "unenhanced_sommerfeld_coefficient_mJ_per_K2_per_mol_of_atoms": 1.86, "density_g_per_cm3": 6.03, "volume_Å3_per_atom": 22.45, "magnetic_order": "ferromagnetic", "kind_of_order_is_decided_in_this_method": false, "net_moment_μB_per_formula_unit": 1.32, "dimensions_of_bonding": 3, "is_polar": true, "nearest_neighbours_Å": {"Zn–Zn": 2.64, "Ce–Zn": 3.11, "Sr–Zn": 3.17}, "neighbours": {"Sr": "12 Zn (2 at 3.17, 6 at 3.21 and 4 at 3.45 Å) and 4 Ce (2 at 3.85 and 2 at 4.00 Å)", "Ce": "12 Zn at 3.11 to 3.37 Å and 4 Sr (2 at 3.85 and 2 at 4.00 Å)", "Zn1": "4 Zn (2 at 2.64, 1 at 2.68 and 1 at 2.85 Å), 3 Ce (2 at 3.11 and 1 at 3.32 Å) and 3 Sr (1 at 3.21 and 2 at 3.45 Å)", "Zn2": "4 Zn (2 at 2.64, 1 at 2.68 and 1 at 3.14 Å), 3 Sr (1 at 3.17 and 2 at 3.21 Å) and 3 Ce (1 at 3.23 and 2 at 3.37 Å)"}, "lowest_mixture_of_other_formulas": [{"formula": "CeZn2", "space_group": "Imma", "share_of_atoms": 0.5, "formation_energy_eV_per_atom": -0.351, "structure_is_from": "the Materials Project"}, {"formula": "SrZn2", "space_group": "Imma", "share_of_atoms": 0.5, "formation_energy_eV_per_atom": -0.246, "structure_is_from": "the Materials Project"}], "energy_above_that_mixture_meV_per_atom": 12}, "structure": {"cell": {"a": 4.603, "b": 7.621, "c": 7.679}, "sites": [["Sr", "2a", 0, 0, 0], ["Ce", "2b", 0, 0.5, 0.0743], ["Zn", "4d", 0, 0.1867, 0.3751], ["Zn", "4d", 0, 0.2939, 0.7075]], "relaxed_in": "r²SCAN", "before_relaxation": {"source": "a calculated one from the Open Quantum Materials Database", "space_group": "Imm2", "cell": {"a": 4.642, "b": 7.58, "c": 7.745}, "sites": [["Sr", "2a", 0, 0, 0], ["Ce", "2b", 0, 0.5, 0.0755], ["Zn", "4d", 0, 0.192, 0.3743], ["Zn", "4d", 0, 0.2954, 0.7069]]}}, "notes_on_the_results": {"notes": ["Opposed spins lay about as low or lower in the rougher runs, and that order may not have been relaxed in the structure by which parallel spins then gained, so the kind of order isn't decided.", "The relaxed crystal is itself among the listed phases, one from OQMD."]}, "run_times": {"relaxation_and_ground_state": ["The learned potential PET-MAD, first guess at the structure, which DFT may not use (6 atoms): 13 s on 4 vCPUs (AMD EPYC).", "r²SCAN single point, 3 runs (spin-polarised): from 52 s (6 atoms, 75 k-points) to 2.1 min (12 atoms, 128 k-points, light settings) on 4 vCPUs (Intel Xeon), summing to 5.1 min.", "r²SCAN single point, 7 runs (spin-polarised): from 55 s (12 atoms, 128 k-points, light settings) to 9.0 min (12 atoms, 384 k-points) on 16 vCPUs (Intel Xeon), summing to 31 min.", "r²SCAN relaxation, 2 runs (spin-polarised): 2.7 min (6 atoms, 320 k-points, 6 steps) and 6.3 min (12 atoms, 180 k-points, 5 steps) on 16 vCPUs (Intel Xeon).", "r²SCAN single point (6 atoms, 256 k-points, light settings): 15 s on 4 vCPUs (Intel Xeon).", "r²SCAN single point with band energies (6 atoms, 792 k-points, bands at 398 k-points, spin-polarised): 4.8 min on 16 vCPUs (Intel Xeon).", "Together these used 12 vCPU-hours."]}}